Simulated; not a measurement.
{"formula": "CuHg2NiF8", "space_group": "P-1", "property": "magnetic ground state among collinear orders", "method": {"name": "r²SCAN+U (U = 2.4 eV on Ni)", "program": "dft", "known_error": "On oxides and halides with a U in our tests, it told rightly whether a magnet has a net moment or is an antiferromagnet in 158 of 184, missed measured ordered moments by 0.3 μB on average, and gave an order to 10 of 11 that really have none. Its competing phases and elements may have used any of our builds. Put on one zero, their energies agreed within 0.13 meV per atom in nine of ten, but about one magnetic run in fifty ended in another state."}, "notes": ["The moments are spins alone, and a site's is that within a sphere whose radius is about 0.4 of its atom's shortest bond.", "A label such as F1 counts that element's sites, in the structure's order.", "The values with spin–orbit coupling rest on a further run, with no atom moved and the spins started along c. All the others leave it out."], "caution": "Some of these results are doubtful; see the notes after them.", "values": {"magnetic_order": "antiferromagnetic", "kind_of_order_is_decided_in_this_method": true, "net_moment_μB_per_formula_unit": 0.0, "site_moments_μB": {"Cu": [0.75, -0.75], "Ni": [1.73, -1.73], "F1": [0.03, -0.03], "F2": [0.03, -0.03], "F3": [0.05, -0.05]}, "with_spin_orbit": {"sizes_of_spin_moments_μB": {"Cu": 0.75, "Ni": 1.73}}, "without_it_on_the_same_k_points": {"sizes_of_spin_moments_μB": {"Cu": 0.75, "Ni": 1.73}}, "list_of_orders": [{"order": "the ground state's order (spins opposed in all of the Cu–Ni pairs at 3.47 Å, none of the Cu–Cu pairs at 4.40 Å and all at 5.18 Å)", "energy_meV_per_magnetic_atom": -9.8}, {"order": "Cu opposed to Ni (spins opposed in all of the Cu–Ni pairs at 3.47 Å, none of the Cu–Cu pairs at 4.40 Å and none at 5.18 Å)", "energy_meV_per_magnetic_atom": -9.2}, {"order": "spins opposed in all of the Cu–Ni pairs at 3.47 Å, all of the Cu–Cu pairs at 4.40 Å and none at 5.18 Å", "energy_meV_per_magnetic_atom": -8.8}, {"order": "parallel spins", "energy_meV_per_magnetic_atom": 0}]}, "structure": {"cell": {"a": 4.395, "b": 5.182, "c": 6.953, "alpha": 85.9, "beta": 89.45, "gamma": 86.06}, "sites": [["Cu", "1a", 0, 0, 0], ["Hg", "2i", 0.4105, 0.5197, 0.7411], ["Ni", "1b", 0, 0, 0.5], ["F", "2i", 0.1072, 0.2882, 0.3001], ["F", "2i", 0.1405, 0.1389, 0.7578], ["F", "2i", 0.3321, 0.7464, 0.0122], ["F", "2i", 0.369, 0.7745, 0.4637]], "relaxed_in": "r²SCAN+U (U = 2.4 eV on Ni)", "starting_structure": "a calculated one from the Alexandria database"}, "ground_state": {"method": "r²SCAN+U", "program": "dft", "energy_above_hull_meV_per_atom": 53}, "notes_on_the_results": {"notes": ["By their coarse meshes of k-points, the list's energies can be several meV off.", "Spins are opposed in all of the Cu–Ni pairs at 3.48 Å and in none of the Cu–Cu pairs at 4.39 Å. The spins form alternating (012) layers, 3.0 Å apart.", "This is the lowest state found from 13 collinear starts. The list's distances and energies, per Cu or Ni atom, are from rougher runs with fewer k-points, on the structure relaxed from parallel spins. With the two compared states relaxed and with the full k-points, this state lies 10.1 meV per Cu or Ni atom below parallel spins. The list leaves out further states, from −8.1 up.", "The crystal has moments on Cu, which has no U, and in our tests on such compounds the gap in r²SCAN+U was typically a third of HSE06's."]}}